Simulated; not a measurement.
{"formula": "Li6TeO6", "space_group": "R-3", "property": "electric field gradients and quadrupole couplings", "method": {"name": "r²SCAN", "program": "dft", "known_error": "In our tests on 74 crystals, 83 quadrupole couplings of various elements lay typically 10% from the measured ones, and within 25% four times in five, though small ones can be far off."}, "notes": ["The gradients are for atoms at rest. Vzz is the tensor's principal value of largest size. A coupling is the size of eQVzz/h, for the isotope's tabulated quadrupole moment Q (Stone, IAEA, INDC(NDS)-0833, 2021).", "Spin–orbit coupling is left out, which can move the gradients at and beside Te. In our tests it moved some heavy elements' by next to nothing, and Bi's in Bi₂Se₃ by over half.", "The remaining notes are on the crystal's structure and ground state.", "The gap in r²SCAN is typically 20 to 30% too narrow, by our tests."], "caution": "The crystal's structure or ground state is in some doubt; see the notes after the results.", "structure": {"cell": {"a": 7.889, "c": 6.96}, "sites": [["Li", "18f", 0.0272, 0.2685, 0.6731], ["Te", "3a", 0, 0, 0], ["O", "18f", 0.0642, 0.225, 0.1592]], "relaxed_in": "r²SCAN", "starting_structure": "a measured one from the Crystallography Open Database"}, "values": {"sites": {"Li": {"Vzz_1e21_V_per_m2": -0.168, "asymmetry": 0.29, "Vzz_axis": "towards a neighbouring O", "isotope": "7Li", "quadrupole_coupling_size_MHz": 0.162, "highest_NQR_line_MHz": 0.082}, "Te": {"Vzz_1e21_V_per_m2": 0.92, "asymmetry": 0.0}, "O": {"Vzz_1e21_V_per_m2": 10.6, "asymmetry": 0.1, "isotope": "17O", "quadrupole_coupling_size_MHz": 6.53, "highest_NQR_line_MHz": 1.96}}}, "ground_state": {"method": "r²SCAN", "program": "dft", "energy_above_hull_meV_per_atom": 0, "magnetic_order": "none"}, "notes_on_the_results": {"notes": ["The remaining notes are on the crystal's structure and ground state.", "Learned potentials relaxed some other structures of this formula and put them higher, and DFT didn't calculate them, so one may still be lower."]}, "run_times": {"this_property": ["r²SCAN single point with electric field gradients (13 atoms, 325 k-points): 8 s on 4 vCPUs (AMD EPYC)."]}}